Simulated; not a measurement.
{"formula": "V5Ge3B", "space_group": "P6_3/mcm", "property": "Bader charges", "method": {"name": "r²SCAN, with Bader's analysis of the density", "program": "our DFT code", "known_error": "In our tests on over 100 crystals, our DFT code's and VASP's mean charges of an element differed by 0.01 e in the median, and by about 0.3 e at most, in perchlorates, where our DFT code's match a calculation with all the electrons."}, "notes": ["Sites are numbered by element in the order of the structure's list, and are given only where an element's atoms differ by 0.05 e or more.", "A Bader charge is not an oxidation state: in a salt it's usually smaller, and in an alloy it also counts how the atoms share the space.", "Our own script averages the atoms' charges, and gives any maximum of the density on a bond between two like atoms of a non-metal or metalloid to those atoms.", "Electrons between the atoms, as in an electride, count as an atom's unless the density has a maximum there."], "caution": "The crystal's structure or ground state is in some doubt; see the notes after the results.", "structure": {"cell": {"a": 7.344, "c": 4.902}, "sites": [["V", "4d", "1/3", "2/3", 0], ["V", "6g", 0.2416, 0, 0.25], ["Ge", "6g", 0.5997, 0, 0.25], ["B", "2b", 0, 0, 0]], "relaxed_in": "r²SCAN", "starting_structure": "a calculated one from the Materials Project"}, "values": {"mean_charges_e": {"V": 0.94, "Ge": -1.15, "B": -1.26}, "charges_of_unlike_sites_e": {"V1": 0.79, "V2": 1.05}, "mean_basin_volumes_Å3": {"V": 10.1, "Ge": 17.7, "B": 10.7}}, "ground_state": {"method": "r²SCAN", "program": "our DFT code", "energy_above_hull_meV_per_atom": 9, "magnetic_order": "antiferromagnetic"}, "notes_on_the_results": {"notes": ["The remaining notes are on the crystal's structure and ground state.", "DFT often gives a metal weak moments that the real one lacks, so this one's may not be real."]}, "run_times": {"this_property": ["Our DFT code, r²SCAN single point with Bader charges (18 atoms, 490 k-points, spin-polarised): 2.0 min on 16 vCPUs (AMD EPYC)."]}}